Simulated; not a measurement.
{"formula": "In2Te", "space_group": "P-3m1", "property": "electron–phonon coupling and superconductivity", "method": {"name": "Harmonic phonons and their coupling to the electrons by linear response in PBEsol, with spin–orbit coupling, and then the isotropic Eliashberg equations, with an assumed μ* of 0.13, the conventional value (arXiv:cond-mat/9604124), which we take at the phonons' root mean square energy", "program": "dft", "known_error": "In our tests on 11 heavy superconductors it gave 0.4 to 3.4 times the measured transition temperatures, and typically 0.8 times."}, "notes": ["The mesh of phonons stands for a supercell 13 Å wide. The electrons' smearing of 0.4 eV, with which the phonons were calculated, can hide a weak charge-density wave. For the sums over the Fermi surface, the phonons and their coupling were interpolated onto a much denser mesh.", "Our own script gets the gap at 0 K, which is Δ and not 2Δ, from the isotropic transition by Mitrović's fit, the coherence length from that gap, and the penetration depth from λ and the plasma energy, as means over directions for a crystal without defects.", "It's in PBEsol since we don't run r²SCAN's linear response with spin–orbit coupling."], "caution": "Some of these results are doubtful; see the notes after them.", "values": {"electron_phonon_coupling_lambda": 0.61, "lambda_by_the_element_that_moves": {"In": 0.42, "Te": 0.19}, "three_lowest_branches_share_of_lambda_percent": 52, "most_strongly_coupled_share_of_the_zone_that_gives_half_of_lambda_percent": 42, "superconducting_temperature_K": 1.1, "superconducting_temperature_at_other_mu_star_K": {"0.10": 1.7, "0.16": 0.7}, "superconducting_temperature_anisotropic_K": 1.1, "superconducting_temperature_by_mcmillans_formula_K": 1.3, "superconducting_temperature_by_allen_and_dynes_formula_K": 1.3, "superconducting_gap_meV": 0.17, "gap_spread_percent": 27, "london_penetration_depth_nm": 49, "coherence_length_nm": 720, "sommerfeld_coefficient_with_phonon_enhancement_mJ_per_K2_per_mol_of_formula_units": 3.7, "states_of_both_spins_at_fermi_level_per_eV_per_atom": 0.33, "plasma_energy_eV": 5.1, "root_mean_square_fermi_speed_1e6_m_per_s": 0.95, "coupling_weighted_logarithmic_mean_phonon_energy_meV": 6.6, "coupling_weighted_root_mean_square_phonon_energy_meV": 8.5, "lambda_times_mean_square_phonon_energy_meV2": 44, "phonon_energy_below_which_half_of_lambda_lies_meV": 7.2, "highest_phonon_energy_meV": 15}, "structure": {"cell": {"a": 4.361, "c": 5.489}, "sites": [["In", "2d", "1/3", "2/3", 0.3312], ["Te", "1a", 0, 0, 0]], "relaxed_in": "r²SCAN+rVV10", "starting_structure": "a calculated one, made by putting other elements into a structure from the Materials Project or the Crystallography Open Database and relaxing it with the learned potential PET-OMat"}, "ground_state": {"method": "r²SCAN+rVV10", "program": "dft", "energy_above_hull_meV_per_atom": 24, "magnetic_order": "none"}, "notes_on_the_results": {"notes": ["The values aren't for the structure given, but for the one to which it relaxes again in PBEsol without dispersion forces or spin–orbit coupling, where its volume is 1.6% smaller.", "The anisotropic transition temperature is from equations that let the gap vary over the Fermi surface, and follow the density of states away from the Fermi level. At a quarter of that temperature, the middle 90% of the states at the Fermi level have gaps of 0.15 to 0.19 meV, a spread of 27% of their mean.", "With an eighth of the points on the mesh for the Fermi surface, λ comes out within 1%, and the transition within 0.1 K. The full mesh's density of states is within 3% of the converged one. The phonons' own mesh wasn't refined. At q = (0.5, 0, 0) and q = (0.5, 0, 0.5) in the reciprocal axes of the cell that is given, where a distortion would double the primitive cell, the phonons are merely interpolated, so an instability there could be missed."]}, "run_times": {"this_property": ["PBEsol single point (3 atoms, 135 k-points): 5 s on 4 vCPUs (Intel Xeon).", "PBEsol relaxation, 2 runs (3 atoms): 9 s (525 k-points, 5 steps) and 28 s (2,250 k-points, 6 steps) on 4 vCPUs (Intel Xeon).", "PBEsol+SOC DFPT electron–phonon coupling with its ground state, Boltzmann resistivity and Eliashberg equations (3 atoms, 486 k-points, 18-point q-mesh, 9,216-point fine k- and q-mesh): 40 min on 60 vCPUs (Intel Xeon).", "Together these used 40 vCPU-hours."]}}